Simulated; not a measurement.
{"formula": "Y2NiSi", "space_group": "P2_1/m", "property": "optical response and colour of a metal", "method": {"name": "r²SCAN", "program": "dft", "known_error": "In our tests on 21 metals, its reflectance near 633 nm missed the measured one by 4 percentage points in the median, but by 19 to 28 in copper, TiN and AuAl₂, and in an earlier test by 38 in VN."}, "notes": ["The spectrum is that of independent particles, without local fields or spin–orbit coupling. The free electrons' damping isn't calculated, but taken as 0.1 eV. The transitions between bands are smeared by 0.1 eV, and their lifetimes, which would smooth peaks and dips, are left out.", "A reflectance is a flat surface's at normal incidence, and the colour is that of its mirror reflection in daylight. They and ε are means over polarisations. The film is free-standing and has that mean ε, and the sunlight is AM1.5G. The sphere is far smaller than the wavelength, and a value for a range is a mean over photon energy.", "The lowest plasmon is taken as the first energy at which ε₁ rises through zero with an ε₂ under 2, or under 5 if that zero is sharp. The strongest peak of energy loss can lie far higher. Over 8 eV ε₁ often grazes zero, so the plasmon can be many eV wide, and another zero could have counted. Its energy hasn't been tested against measurement."], "values": {"unscreened_plasma_energy_of_free_electrons_eV": 2.07, "least_unscreened_plasma_energy_over_polarisations_eV": 1.06, "polarisation_of_plasmon_and_onset": "in the direction in which the crystal conducts best", "lowest_plasmon_eV": 14.35, "interband_onset_eV": null, "reflectance_percent": {"450 nm": 43, "550 nm": 52, "633 nm": 50, "650 nm": 49}, "permittivity_at_633_nm": {"ε1": 1.6, "ε2": 17}, "interband_ε2": {"0.5 eV": 26, "0.75 eV": 36, "1 eV": 40, "1.25 eV": 26, "1.5 eV": 21, "2 eV": 17, "3 eV": 9.7, "5 eV": 8.1}, "colour_CIELAB": {"L*": 77, "a*": -4, "b*": 7, "C*": 8}, "sunlight_absorbed_by_an_opaque_piece_percent": 47, "daylight_through_a_10_nm_film_percent": 29, "width_of_hyperbolic_range_eV": 0.0, "absorption_of_a_small_sphere_in_water_um2_per_um3": {"400 to 700 nm": 20, "700 to 1350 nm": 5.9}, "mean_interband_ε2_from_800_to_2500_nm": 31}, "structure": {"cell": {"a": 5.783, "b": 4.087, "c": 7.733, "beta": 110.2}, "sites": [["Y", "2e", 0.2228, 0.25, 0.4138], ["Y", "2e", 0.2243, 0.25, 0.9452], ["Ni", "2e", 0.6052, 0.25, 0.7772], ["Si", "2e", 0.6532, 0.25, 0.2891]], "relaxed_in": "r²SCAN", "starting_structure": "a calculated one from the Alexandria database"}, "ground_state": {"method": "r²SCAN", "program": "dft", "energy_above_hull_meV_per_atom": 33, "magnetic_order": "none"}, "notes_on_the_results": {"notes": ["The free electrons' plasma energy is 2.07 eV (2.7 along c, 2.2 along b and 1.1 perpendicular to the bc plane). The plasmon is given for light polarised in the direction in which the crystal conducts best. That polarisation's ε₁ first rises through zero at 0.63 eV, but with an ε₂ of 37 that is too damped to count as a plasmon. The lowest zero that is sharp, or has little loss, is the plasmon at 14.35 eV.", "Up to 8 eV, the mean ε₂ of the transitions between bands has local peaks of 42 at 0.9 eV and 8.3 at 5.2 eV. For light polarised in the direction in which the crystal conducts best, the ε₂ of the transitions between bands is already over 1 at 0.3 eV, the lowest energy that is looked at, so no onset is given. A clear window, in which it stays under 1 just above the plasmon, is looked for only where the plasmon lies under 5 eV.", "At 633 nm, by axis, ε is −0.28 + 17i perpendicular to the ab plane, 0.71 + 18i along b and 4.3 + 17i along a. Depending on the polarisation, the reflectance runs from 48 to 51%, a contrast of 4 points by the unrounded values.", "The absorption of a small sphere of it in water has no strong, clear peak between 0.5 and 5 eV, but rises to 47 μm² per μm³ by 5 eV. The sphere's plasmon needs ε₁ near −3.5 and a small ε₂.", "From 0.95 eV to 2.25 eV, ε₁ is negative for one polarisation and positive for another, and that is the widest of several such stretches. But to count as hyperbolic it has to be larger in size than ε₂ in both, and no such range is 0.05 eV wide. Within that stretch it comes nearest at 1.06 eV, where ε is −8.5 + 36i nearly perpendicular to the ab plane and 9.5 + 40i along b."]}, "run_times": {"this_property": ["r²SCAN single point with independent-particle optics (8 atoms, 336 k-points, 79 empty bands): 45 min on 4 vCPUs (AMD EPYC)."]}}